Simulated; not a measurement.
{"material": "an amorphous solid of 37.5% Li, 12.5% P, 50.0% S by atoms", "nominal_atomic_percent": {"Li": 37.5, "P": 12.5, "S": 50.0}, "how_its_cells_were_made": "The learned potential PET-MAD-S 1.6 cooled 6 melts of about 96 atoms (starting temperature 1900 to 2000 K) at 53 to 55 K/ps, under 1 GPa and with its pressure corrected to DFT's, to 45% of their starting temperature, and then to 300 K in a few ps. VASP, in r²SCAN+rVV10 without spin, then relaxed each glass's atoms and volume at 0 K. The melts were cooled under a load, which was chosen to bring six trial glasses near their measured densities. So fast a quench leaves more disorder than a real glass has, and the composition may really crystallise or unmix.", "cell": "Number 4 of 6. One cell's values scatter about the glass's.", "atoms_in_the_cell": {"Li": 36, "P": 12, "S": 48}, "structure": {"method": "A learned potential's quench, last relaxed in r²SCAN+rVV10 by our DFT code.", "cubic_cell_side_angstrom": 12.309, "positions_angstrom": {"Li": [[0.61, 6.14, 1.92], [8.21, 0.92, 0.76], [8.2, 8.45, 11.36], [1.81, 7.97, 10.05], [2.57, 8.3, 7.09], [3.18, 5.13, 6.31], [5.53, 10.37, 12.3], [12.18, 8.84, 6.42], [8.53, 5.68, 1.25], [12.29, 0.68, 10.74], [5.29, 11.85, 8.47], [5.19, 9.09, 5.23], [3.49, 1.33, 11.09], [1.27, 11.62, 4.87], [11.26, 11.04, 7.66], [2.4, 3.62, 1.35], [9.95, 0.41, 5.05], [7.83, 8.84, 7.89], [11.25, 8.51, 9.29], [9.96, 9.12, 4.54], [6.79, 7.4, 3.35], [3.79, 0.87, 3.03], [6.19, 2.18, 9.27], [7.86, 3.1, 3.24], [11.57, 11.18, 3.03], [10.52, 11.39, 0.19], [1.24, 1.98, 8.29], [6.85, 12.1, 4.21], [7.25, 4.15, 5.99], [3.3, 5.0, 10.29], [2.73, 10.96, 7.52], [12.09, 2.27, 2.0], [9.02, 3.71, 11.12], [3.41, 1.59, 6.87], [2.17, 10.85, 10.1], [11.72, 3.36, 4.98]], "P": [[9.64, 1.26, 9.59], [4.85, 8.32, 9.22], [7.82, 9.96, 2.28], [0.2, 5.45, 8.65], [9.55, 5.87, 6.64], [10.99, 6.04, 11.61], [3.92, 6.97, 1.05], [6.09, 1.33, 6.6], [5.56, 3.74, 0.65], [8.5, 11.62, 9.46], [1.95, 8.09, 4.02], [1.77, 0.15, 0.77]], "S": [[3.06, 0.5, 8.94], [2.46, 5.8, 0.24], [4.57, 3.16, 2.28], [9.64, 10.26, 10.48], [10.94, 5.11, 1.11], [9.97, 7.84, 7.16], [3.94, 9.2, 10.83], [11.34, 0.97, 8.51], [1.36, 1.99, 12.19], [4.87, 3.3, 11.1], [6.75, 12.08, 10.4], [11.96, 4.5, 10.5], [4.74, 0.21, 5.36], [3.41, 6.49, 3.36], [8.46, 11.16, 7.51], [5.23, 3.23, 7.06], [11.19, 4.56, 7.2], [1.24, 1.79, 5.74], [7.71, 1.78, 5.34], [0.99, 4.0, 3.27], [1.87, 4.25, 8.33], [3.62, 6.76, 8.66], [10.01, 5.8, 4.53], [11.44, 10.81, 5.33], [4.91, 9.63, 7.61], [3.76, 12.11, 0.69], [2.97, 9.72, 4.67], [0.66, 11.06, 12.08], [6.77, 11.65, 1.81], [1.19, 6.99, 5.55], [9.88, 0.53, 2.58], [8.51, 2.79, 8.95], [6.93, 8.5, 1.16], [0.8, 8.45, 2.46], [9.07, 6.17, 10.96], [9.81, 9.73, 1.94], [7.56, 3.29, 0.8], [10.09, 1.41, 11.58], [0.94, 9.6, 8.41], [2.36, 3.19, 4.62], [1.27, 0.41, 2.73], [7.52, 9.6, 4.31], [11.95, 7.79, 11.49], [5.75, 5.86, 0.79], [8.07, 5.47, 3.84], [6.7, 7.62, 9.58], [10.15, 2.48, 3.35], [4.91, 6.62, 4.72]]}}, "density": {"method": "The volume that VASP's r²SCAN+rVV10 gave after the learned potential's quench.", "known_error": "It was about 4% under the measured density in 32 chalcogenide glasses and films.", "g_per_cm3": 1.92}, "thermal_conductivity": {"method": "Calculated by the harmonic theory of Allen and Feldman, in r²SCAN+rVV10 without spin, by our plane-wave PAW DFT code. That relaxed the cell's atoms again at its volume, to 0.003 eV/Å, and found its force constants by perturbation theory, at 420 eV and Γ. They were interpolated to 4×4×4 wavevectors, with the long-ranged forces of the Born charges. A mode's diffusivity sums its couplings to the others by the heat flux, and we gave that sum's delta function a Gaussian's standard deviation of 0.86 meV, which is four spacings of the lower half of the modes. The modes have Bose–Einstein statistics, and the structure is frozen at every temperature. Anharmonicity, the long free paths of sound waves, any electrons' heat and a film's interfaces are left out.", "known_error": "It usually reads low, and it failed its check on changes. For about 35 chalcogenide glasses and films at room temperature, it gave a median of about 0.75 of the measured value, and 0.6 to 1.15 for eight in ten. Most bulk selenides read about 0.7, as did Ge₂Sb₂Te₅, the best-measured film, while one laboratory's films and two Te-rich glasses mostly read high. It followed the changes among bulk Ge–Ga–Se glasses, but among like tellurides it did worse than assuming none. Other temperatures are unchecked, and many such glasses soften or crystallise below 600 K.", "cautions": ["Some of these results are doubtful; see the notes after them."], "at_300_k_w_per_m_k": 0.413, "along_x_y_and_z_at_300_k_w_per_m_k": [0.451, 0.373, 0.414], "by_temperature_w_per_m_k": {"100 K": 0.285, "150 K": 0.346, "200 K": 0.38, "250 K": 0.4, "300 K": 0.413, "400 K": 0.427, "500 K": 0.434, "600 K": 0.438}, "notes_on_the_results": {"cautions": ["In this cell, some interpolated modes away from Γ are imaginary, and are left out."]}}, "dielectric_response": {"method": "Perturbation theory in r²SCAN+rVV10 by our DFT code, on one shifted k-point, with the ions' part from the harmonic modes at Γ. One soft mode can dominate that part in a cell.", "known_error": "These weren't checked against measurements, and defect levels in a quenched cell's gap can inflate them. In 99 chalcogenide cells the electronic constant was a median 6% above that of a method in VASP, and the static one 9%.", "electronic_dielectric_constant": 4.42, "static_dielectric_constant": 10.1, "mean_born_charges_e": {"Li": 1.1, "P": 2.2, "S": -1.37}}, "run_times": ["r²SCAN+rVV10 relaxation, perturbation theory with a field and Allen–Feldman sums in our DFT code (96 atoms): 391 s on 16 vCPUs (AMD EPYC)."]}